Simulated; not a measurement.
{"formula": "Bi2AlSe4Br", "space_group": "C2/m", "property": "electric field gradients and quadrupole couplings", "method": {"name": "r²SCAN+rVV10", "program": "dft", "known_error": "In our tests on 74 crystals, 83 quadrupole couplings of various elements lay typically 10% from the measured ones, and within 25% four times in five, though small ones can be far off."}, "notes": ["The gradients are for atoms at rest. Vzz is the tensor's principal value of largest size. A coupling is the size of eQVzz/h, for the isotope's tabulated quadrupole moment Q (Stone, IAEA, INDC(NDS)-0833, 2021, and for Bi arXiv:2503.19488). A site's number counts its element's sites in the structure's order. The gradients are calculated with harder PAW data than usual, which can change the gradients at elements other than Bi by about a tenth.", "Spin–orbit coupling is left out, which can move the gradients at and beside Bi. In our tests it moved some heavy elements' by next to nothing, and Bi's in Bi₂Se₃ by over half.", "The remaining notes are on the crystal's structure and ground state.", "Without spin–orbit coupling, the gap in r²SCAN+rVV10 of a compound of Pb, Bi or Po can be far wider than the real one, as it is in PbTe and Bi₂Te₃.", "With spin–orbit coupling a gap in r²SCAN+rVV10 is usually too narrow, so it needn't be nearer the real one than the gap without."], "structure": {"cell": {"a": 12.704, "b": 3.918, "c": 9.482, "beta": 117.97}, "sites": [["Bi", "4i", 0.2062, 0, 0.7476], ["Al", "2a", 0, 0, 0], ["Se", "4i", 0.1553, 0, 0.2926], ["Se", "4i", 0.3895, 0, 0.06], ["Br", "2d", 0, 0.5, 0.5]], "relaxed_in": "r²SCAN+rVV10", "starting_structure": "a calculated one, made by putting other elements into a structure from the Materials Project or the Crystallography Open Database and relaxing it with the learned potential PET-OMat"}, "values": {"sites": {"Bi": {"Vzz_1e21_V_per_m2": -17.2, "asymmetry": 0.62, "Vzz_axis": "at 51° to its shortest bond (to Se)", "isotope": "209Bi", "quadrupole_coupling_size_MHz": 176, "highest_NQR_line_MHz": 28.3}, "Al": {"Vzz_1e21_V_per_m2": -1.46, "asymmetry": 0.39, "isotope": "27Al", "quadrupole_coupling_size_MHz": 5.17, "highest_NQR_line_MHz": 1.51}, "Se1": {"Vzz_1e21_V_per_m2": -14.2, "asymmetry": 0.02}, "Se2": {"Vzz_1e21_V_per_m2": 7.57, "asymmetry": 0.62}, "Br": {"Vzz_1e21_V_per_m2": -16.0, "asymmetry": 0.72, "isotope": "79Br", "quadrupole_coupling_size_MHz": 119, "highest_NQR_line_MHz": 64.6}}}, "ground_state": {"method": "r²SCAN+rVV10", "program": "dft", "energy_above_hull_meV_per_atom": 20, "magnetic_order": "none"}, "notes_on_the_results": {"notes": ["By Löwdin's projections, Bi's p orbital along the axis of Vzz holds 0.80 electrons, and the two across it 0.74 each on average. These counts move charge from anions to cations, so they compare only between sites with like neighbours, and to about 0.03 electron. In our tests an imbalance of under 0.2 electron followed the gradient poorly."]}, "run_times": {"this_property": ["r²SCAN+rVV10 single point with electric field gradients (8 atoms, 200 k-points, 800 eV cutoff): 1.8 min on 4 vCPUs (Intel Xeon).", "r²SCAN+rVV10 single point (8 atoms, 200 k-points): 43 s on 4 vCPUs (Intel Xeon).", "Together these used 9.9 vCPU-minutes."]}}